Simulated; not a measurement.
{"formula": "Ru2Si3", "space_group": "P-4c2", "property": "orbital make-up of the electronic states", "method": {"name": "r²SCAN, with Löwdin's projections of the states", "program": "our DFT code", "known_error": "In our tests on 61 crystals, our DFT code and VASP agreed within 0.05 eV on a centre and 1 point on a share nine times in ten, but another choice of orbitals often changes a share by 10 to 60% of itself, and typically moves a centre by 0.1 eV, or by 0.3 for an early metal's d and 0.7 for a metal's p."}, "notes": ["Our DFT code projects the states on free atoms' orbitals, made orthogonal by Löwdin's method, and our own script averages over energy, so counts and shares are approximate.", "A shell's centre is the mean energy of the middle 80% of its filled states, over all its element's atoms, and its marks are the means around their 10% and 90% points. Its count includes its share of the bonds, so a formally empty shell has one too.", "Energies are from the valence-band top, and states are counted down to −12 eV, or −17 for Si 3p. A shell may have gaps between its marks, so its centre is a mean and needn't be a level. Weight in a distant band can pull a mark far out, and the centre too.", "The shares of the highest filled and the lowest empty state are means over any states that are degenerate with them. Those within 0.3 eV can differ, since a flatter band nearby can outweigh that state.", "The rest of the states lies in shells that aren't named, such as most elements' outer s, or in no orbital, as between the atoms. Most metals' empty p shells aren't projected on, so their neighbours' counts and shares take in part of that weight.", "The remaining notes are on the crystal's structure and ground state.", "A real form can lie above another if it is made at high pressure or temperature. DFT can also misrank two forms, as r²SCAN puts rutile above anatase, and hcp Co above bcc.", "In an intermetallic compound, boride, carbide or silicide of a transition metal, the gap in r²SCAN can be too wide as well as too narrow."], "structure": {"cell": {"a": 5.568, "c": 8.861}, "sites": [["Ru", "2a", 0, 0, 0.25], ["Ru", "2d", 0.5, 0.5, 0], ["Ru", "4i", 0, 0.5, 0.1275], ["Si", "4e", 0.3286, 0.3286, 0.25], ["Si", "8j", 0.1443, 0.2963, 0.907]], "relaxed_in": "r²SCAN", "starting_structure": "a calculated one from the Materials Project"}, "values": {"filled_shells": {"Ru 4d": {"electrons_per_atom": 7.6, "centre_eV": -3.19, "lower_mark_eV": -6.4, "upper_mark_eV": -1.1}, "Si 3p": {"electrons_per_atom": 2.5, "centre_eV": -4.35, "lower_mark_eV": -9.0, "upper_mark_eV": -1.5}}, "shares_within_0.3_eV_of_the_valence_band_top_percent": {"Si 3p": 54, "Ru 4d": 28, "the rest": 19}, "shares_within_0.3_eV_of_the_conduction_band_bottom_percent": {"Ru 4d": 67, "Si 3p": 26, "the rest": 7}, "shares_of_the_highest_filled_state_percent": {"Si 3p": 61, "Ru 4d": 26, "the rest": 13}, "shares_of_the_lowest_empty_state_percent": {"Ru 4d": 76, "Si 3p": 20, "the rest": 4}}, "ground_state": {"method": "r²SCAN", "program": "our DFT code", "energy_above_hull_meV_per_atom": 27, "magnetic_order": "none"}, "notes_on_the_results": {"notes": ["The remaining notes are on the crystal's structure and ground state.", "The crystal lies 27 meV per atom above another structure of this formula, one from the Materials Project in space group Pbcn."]}, "run_times": {"this_property": ["Our DFT code, r²SCAN single point with density of states (20 atoms, 144 k-points, 700-point k-mesh for the density of states): 43 s on 16 vCPUs (AMD EPYC)."]}}